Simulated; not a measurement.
{"material": "YPb₃ on diamond(110)", "family": "contacts to diamond", "design": {"semiconductor": "diamond", "face": "(110)", "contact": "YPb3", "termination": null}, "name": "YPb₃ on diamond(110)", "semiconductor": "diamond", "semiconductor_face": "(110)", "contact": "YPb3", "contact_structure": "relaxed from COD 1522335", "contact_space_group": "Pm-3m", "spin": "none, so any magnetic order is left out", "terminating_element": null, "segregated_element": null, "method": "Periodic cells of alternating semiconductor and contact, each with two interfaces and its own orientation of the contact, which takes the strain. The learned potential PET-MAD chose each cell's endings and arrangement. Our DFT code then relaxed all but the semiconductor's middle in r²SCAN (PAW, 480 eV). A barrier joins r²SCAN's Fermi level to the bulk's HSE06 band edges through the electrostatic potential in that middle, with spin–orbit coupling in the valence edge. It and the interface energy are means of the cell's two interfaces. The interface energy is against the bulk semiconductor and the strained contact, whose strain energy is the learned potential's, at the chemical potentials given, which are in the middle of any range that is left free, and against the pure element for any added atoms. That with no reservoir has each cell at the potentials that favour it least, of those that the two crystals allow. A relaxation has settled once its forces are under 0.12 eV/Å and the next step promises under 0.03 eV, or once they are under 0.35 eV/Å and two steps have gained under 0.03 eV.", "check_against_measurements": {"summary": "This method failed its comparison with measurements on such contacts. Against published hole barriers of 38 contacts on bare or terminated diamond, it was 0.62 eV off (root mean square), and 0.31 eV too high on average. The difference between two contacts or terminations was 0.66 eV off, which ties with the 0.67 eV of predicting none. Compounds and interface energies are unchecked. That comparison came before terminated faces were made to keep their order, and a rerun of most of those cases was no better. The calculated gap is 5.30 eV, against a measured 5.47 (as quoted by Baumann and Nemanich, Journal of Applied Physics 83, 2072, 1998). So these values are this method's, and aren't known to be a real contact's.", "properties": {}}, "notes": ["with one cell, the barrier is that of the arrangement found, and another search could give a different one", "every interface is clean and at 0 K; the search lets the outer 3 to 4 Å of each crystal mix, which for a reactive metal can take up most or all of the contact, as that may be only 11 Å thick", "the search is short and can miss the lowest arrangement, and the barriers have no image lowering or band bending", "the k-mesh is shifted to leave out the zone's centre, so states at a band's very edge aren't sampled; a negative barrier means that the Fermi level lies in the band, and its size is rough", "VASP supplied the band edges' small steps from the k-mesh to the true extrema, and the spin–orbit shift"], "electron_barrier_eV": 4.07, "hole_barrier_eV": 1.22, "hse06_band_gap_eV": 5.3, "interface_energy_J_per_m2": 3.75, "interface_energy_with_no_reservoir_J_per_m2": 4.19, "values_are": "means over the cells", "cells_without_a_result": 0, "barrier_standard_error_eV": 0.14, "barrier_standard_error_is": "from the 0.14 eV by which such a contact's cells usually scatter", "chemical_potentials_against_the_elements_eV": {"C": 0.0, "Y": -0.75, "Pb": -0.25}, "cells": [{"contact_face": "(110)", "contact_strains_percent": [3.6, 3.6], "area_angstrom2": 35.9, "formula": "C112Pb13Y7", "electron_barrier_eV": 4.07, "hole_barrier_eV": 1.22, "interface_energy_J_per_m2": 3.75, "k_mesh": [6, 4, 1], "largest_force_eV_per_angstrom": 0.217, "relaxation_settled": true, "thickest_mixed_layer_angstrom": 0.0, "contact_atoms": 20, "contact_atoms_over_3.6_angstrom_from_the_semiconductors": 16, "structure_from_the_learned_potential": {"lattice_angstrom": [[5.035, 0.0, 0.0], [0.0, 7.121, 0.0], [2.461, 1.311, 36.017]], "species": ["Pb", "Pb", "Pb", "Y", "Y", "C", "C", "C", "C", "C", "C", "C", "C", "C", "C", "C", "C", "C", "C", "C", "C", "C", "C", "C", "C", "C", "C", "C", "C", "C", "C", "C", "C", "C", "C", "C", "C", "C", "C", "C", "C", "C", "C", "C", "C", "C", "C", "C", "C", "C", "C", "C", "C", "C", "C", "C", "C", "C", "C", "C", "C", "C", "C", "C", "C", "C", "C", "C", "C", "C", "C", "C", "C", "C", "C", "C", "C", "C", "C", "C", "C", "C", "C", "C", "C", "C", "C", "C", "C", "C", "C", "C", "C", "C", "C", "C", "C", "C", "C", "C", "C", "C", "C", "C", "C", "C", "C", "C", "C", "C", "C", "C", "C", "C", "C", "C", "C", "Y", "Y", "Pb", "Pb", "Pb", "Y", "Pb", "Pb", "Pb", "Y", "Pb", "Pb", "Pb", "Y", "Pb"], "cartesian_positions_angstrom": [[2.543, 5.917, -11.505], [2.542, 2.607, -11.54], [0.012, 0.721, -10.529], [0.005, 4.276, -8.701], [2.526, 0.681, -8.598], [1.251, 5.376, -6.928], [3.786, 5.378, -6.932], [0.007, 2.676, -6.914], [2.518, 6.183, -6.921], [1.269, 1.857, -6.911], [3.776, 1.86, -6.907], [0.002, 6.126, -6.811], [2.52, 2.578, -6.788], [0.003, 0.04, -5.701], [2.522, 3.606, -5.692], [2.521, 0.003, -5.686], [3.775, 0.881, -5.676], [1.266, 0.883, -5.675], [0.002, 3.576, -5.666], [1.255, 4.442, -5.661], [3.787, 4.445, -5.663], [3.78, 1.779, -4.41], [1.264, 5.34, -4.406], [1.265, 1.783, -4.406], [0.007, 6.236, -4.402], [3.781, 5.344, -4.408], [2.52, 6.241, -4.412], [5.038, 2.675, -4.413], [2.524, 2.673, -4.397], [0.0, 0.0, -3.147], [3.777, 4.451, -3.147], [0.0, 3.561, -3.147], [3.777, 0.89, -3.147], [2.518, 0.0, -3.147], [1.259, 4.451, -3.147], [2.518, 3.561, -3.147], [1.259, 0.89, -3.147], [1.259, 1.78, -1.888], [0.0, 6.231, -1.888], [1.259, 5.341, -1.888], [0.0, 2.67, -1.888], [3.777, 1.78, -1.888], [2.518, 6.231, -1.888], [3.777, 5.341, -1.888], [2.518, 2.67, -1.888], [2.518, 3.561, -0.629], [1.259, 0.89, -0.629], [2.518, 0.0, -0.629], [1.259, 4.451, -0.629], [0.0, 3.561, -0.629], [3.777, 0.89, -0.629], [0.0, 0.0, -0.629], [3.777, 4.451, -0.629], [3.777, 5.341, 0.629], [2.518, 2.67, 0.629], [3.777, 1.78, 0.629], [2.518, 6.231, 0.629], [1.259, 5.341, 0.629], [0.0, 2.67, 0.629], [1.259, 1.78, 0.629], [0.0, 6.231, 0.629], [0.0, 0.0, 1.888], [3.777, 4.451, 1.888], [0.0, 3.561, 1.888], [3.777, 0.89, 1.888], [2.518, 0.0, 1.888], [1.259, 4.451, 1.888], [2.518, 3.561, 1.888], [1.259, 0.89, 1.888], [1.259, 1.78, 3.147], [0.0, 6.231, 3.147], [1.259, 5.341, 3.147], [0.0, 2.67, 3.147], [3.777, 1.78, 3.147], [2.518, 6.231, 3.147], [3.777, 5.341, 3.147], [2.518, 2.67, 3.147], [1.264, 4.458, 4.404], [1.264, 0.885, 4.399], [5.04, 3.561, 4.4], [2.521, 3.56, 4.408], [5.04, 0.004, 4.4], [3.78, 4.456, 4.402], [2.523, 0.006, 4.4], [3.782, 0.888, 4.405], [2.525, 6.231, 5.653], [1.261, 1.784, 5.65], [1.27, 5.345, 5.662], [0.003, 2.671, 5.656], [3.782, 5.347, 5.659], [3.787, 1.776, 5.663], [0.01, 6.23, 5.663], [2.528, 2.664, 5.666], [2.52, 7.127, 6.91], [5.043, 3.556, 6.915], [1.267, 4.455, 6.923], [1.261, 0.897, 6.912], [5.041, 0.007, 6.919], [3.783, 0.894, 6.925], [3.785, 4.458, 6.922], [2.526, 3.564, 6.923], [1.262, 5.361, 8.173], [2.52, 6.222, 8.173], [1.259, 1.79, 8.181], [0.004, 2.674, 8.196], [3.771, 5.355, 8.18], [3.778, 1.791, 8.192], [-0.002, 6.191, 8.206], [2.516, 2.635, 8.212], [-0.004, 0.088, 9.316], [2.51, 3.657, 9.33], [1.252, 0.822, 9.418], [0.001, 3.62, 9.423], [3.777, 0.824, 9.43], [2.515, 0.002, 9.424], [1.267, 4.431, 9.443], [3.759, 4.417, 9.443], [-0.006, 2.009, 11.12], [2.508, 5.537, 11.214], [2.509, 1.954, 13.094], [-0.006, 0.069, 14.108], [-0.003, 3.85, 14.129], [2.512, 1.985, 16.2], [2.505, 5.544, 15.804], [-0.018, 0.147, 17.586], [-0.017, 3.82, 17.58], [2.481, 5.545, 19.307], [2.486, 1.98, 19.298], [-0.026, 3.825, 21.015], [-0.025, 0.154, 21.022], [2.505, 1.982, 22.393], [2.481, 5.558, 22.804]]}, "structure_relaxed_in_r2scan": {"lattice_angstrom": [[5.035, 0.0, 0.0], [0.0, 7.121, 0.0], [2.454, 1.367, 36.023]], "species": ["Pb", "Pb", "Pb", "Y", "Y", "C", "C", "C", "C", "C", "C", "C", "C", "C", "C", "C", "C", "C", "C", "C", "C", "C", "C", "C", "C", "C", "C", "C", "C", "C", "C", "C", "C", "C", "C", "C", "C", "C", "C", "C", "C", "C", "C", "C", "C", "C", "C", "C", "C", "C", "C", "C", "C", "C", "C", "C", "C", "C", "C", "C", "C", "C", "C", "C", "C", "C", "C", "C", "C", "C", "C", "C", "C", "C", "C", "C", "C", "C", "C", "C", "C", "C", "C", "C", "C", "C", "C", "C", "C", "C", "C", "C", "C", "C", "C", "C", "C", "C", "C", "C", "C", "C", "C", "C", "C", "C", "C", "C", "C", "C", "C", "C", "C", "C", "C", "C", "C", "Y", "Y", "Pb", "Pb", "Pb", "Y", "Pb", "Pb", "Pb", "Y", "Pb", "Pb", "Pb", "Y", "Pb"], "cartesian_positions_angstrom": [[2.55, 5.806, -11.492], [2.558, 2.405, -11.487], [0.01, 0.506, -10.54], [-0.004, 4.112, -8.7], [2.519, 0.578, -8.548], [1.244, 5.383, -6.938], [3.788, 5.381, -6.939], [-0.002, 2.669, -6.872], [2.517, 6.166, -6.849], [1.261, 1.858, -6.886], [3.772, 1.855, -6.884], [-0.002, 6.103, -6.76], [2.517, 2.568, -6.778], [0.001, 0.026, -5.697], [2.515, 3.605, -5.702], [2.516, -0.009, -5.66], [3.777, 0.867, -5.683], [1.258, 0.87, -5.684], [0.001, 3.565, -5.654], [1.252, 4.435, -5.666], [3.781, 4.43, -5.668], [3.776, 1.781, -4.413], [1.261, 5.345, -4.41], [1.259, 1.781, -4.412], [-0.002, 6.219, -4.4], [3.773, 5.34, -4.412], [2.519, 6.232, -4.395], [5.035, 2.671, -4.396], [2.518, 2.662, -4.406], [0.0, 0.0, -3.147], [3.777, 4.451, -3.147], [0.0, 3.561, -3.147], [3.777, 0.89, -3.147], [2.518, 0.0, -3.147], [1.259, 4.451, -3.147], [2.518, 3.561, -3.147], [1.259, 0.89, -3.147], [1.259, 1.78, -1.888], [0.0, 6.231, -1.888], [1.259, 5.341, -1.888], [0.0, 2.67, -1.888], [3.777, 1.78, -1.888], [2.518, 6.231, -1.888], [3.777, 5.341, -1.888], [2.518, 2.67, -1.888], [2.518, 3.561, -0.629], [1.259, 0.89, -0.629], [2.518, 0.0, -0.629], [1.259, 4.451, -0.629], [0.0, 3.561, -0.629], [3.777, 0.89, -0.629], [0.0, 0.0, -0.629], [3.777, 4.451, -0.629], [3.777, 5.341, 0.629], [2.518, 2.67, 0.629], [3.777, 1.78, 0.629], [2.518, 6.231, 0.629], [1.259, 5.341, 0.629], [0.0, 2.67, 0.629], [1.259, 1.78, 0.629], [0.0, 6.231, 0.629], [0.0, 0.0, 1.888], [3.777, 4.451, 1.888], [0.0, 3.561, 1.888], [3.777, 0.89, 1.888], [2.518, 0.0, 1.888], [1.259, 4.451, 1.888], [2.518, 3.561, 1.888], [1.259, 0.89, 1.888], [1.259, 1.78, 3.147], [0.0, 6.231, 3.147], [1.259, 5.341, 3.147], [0.0, 2.67, 3.147], [3.777, 1.78, 3.147], [2.518, 6.231, 3.147], [3.777, 5.341, 3.147], [2.518, 2.67, 3.147], [1.258, 4.45, 4.406], [1.26, 0.89, 4.408], [5.035, 3.558, 4.406], [2.518, 3.562, 4.405], [5.036, 0.003, 4.405], [3.778, 4.452, 4.408], [2.518, -0.002, 4.405], [3.776, 0.89, 4.408], [2.515, 6.229, 5.659], [1.259, 1.785, 5.666], [1.258, 5.34, 5.666], [-0.001, 2.669, 5.662], [3.777, 5.348, 5.665], [3.777, 1.781, 5.668], [0.003, 6.229, 5.667], [2.52, 2.668, 5.666], [2.517, 7.122, 6.908], [5.035, 3.563, 6.907], [1.26, 4.447, 6.931], [1.257, 0.889, 6.927], [5.036, 0.006, 6.923], [3.778, 0.887, 6.931], [3.777, 4.448, 6.924], [2.519, 3.568, 6.918], [1.266, 5.355, 8.189], [2.517, 6.226, 8.165], [1.257, 1.801, 8.198], [0.001, 2.683, 8.173], [3.768, 5.355, 8.183], [3.777, 1.804, 8.199], [-0.0, 6.179, 8.215], [2.515, 2.641, 8.214], [-0.0, 0.093, 9.292], [2.517, 3.679, 9.28], [1.254, 0.809, 9.398], [-0.002, 3.621, 9.367], [3.78, 0.808, 9.397], [2.516, -0.004, 9.387], [1.272, 4.401, 9.457], [3.761, 4.403, 9.455], [-0.003, 2.084, 11.065], [2.515, 5.679, 11.214], [2.515, 2.125, 13.064], [0.004, 0.23, 14.002], [0.002, 3.946, 14.032], [2.526, 1.999, 16.162], [2.506, 5.57, 15.863], [-0.005, 0.143, 17.54], [-0.005, 3.828, 17.536], [2.498, 5.553, 19.278], [2.507, 1.991, 19.274], [-0.009, 3.85, 21.012], [-0.009, 0.167, 21.015], [2.526, 1.998, 22.386], [2.48, 5.55, 22.692]]}}], "notes_on_the_results": {"notes": ["the search could add or remove atoms at the chemical potentials given, as if from a reservoir, and the interface energy includes what that gained; had the two crystals been their only source, with pure elements left over, the same cells would give 4.19 J/m², or less if those elements reacted in turn"]}, "run_times": ["structure search with the learned potential PET-MAD (132 atoms): 857 s on 16 vCPUs (AMD EPYC).", "r²SCAN relaxation in our DFT code (132 atoms): 712 s on 16 vCPUs (Intel Xeon).", "r²SCAN single point in our DFT code (132 atoms): 362 s on 16 vCPUs (Intel Xeon)."]}